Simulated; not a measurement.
{"formula": "CaNiAl2", "space_group": "Cmcm", "property": "plasma frequency and Fermi velocity", "method": {"name": "r²SCAN", "program": "The DFT code and BoltzTraP2 26.3.1", "known_error": "In our tests on 28 metals, its plasma frequencies missed the measured ones by 13% in the median and were mostly too high, most of all in the magnets Fe and FeSn, at 1.7 and 2.6 times the measured."}, "notes": ["BoltzTraP2 interpolated the bands from 1576 irreducible k-points. The sums over the Fermi surface are at 300 K, without spin–orbit coupling. The plasma frequency is Drude's, unscreened. All electrons are taken to have one mean free path λ, which isn't calculated. Correlations that make electrons heavier are left out."], "structure": {"cell": {"a": 4.048, "b": 10.452, "c": 7.042}, "sites": [["Ca", "4c", 0, 0.0503, 0.25], ["Ni", "4c", 0, 0.7799, 0.25], ["Al", "8f", 0, 0.3269, 0.0593]], "relaxed_in": "r²SCAN", "starting_structure": "a calculated one from the Alexandria database"}, "values": {"plasma_frequency_eV": 4.63, "rms_fermi_velocity_1e5_m_per_s": 5.83, "resistivity_times_mean_free_path_1e-16_ohm_m2": 13.9, "lowest_plasma_frequency_eV": 3.77, "highest_plasma_frequency_eV": 5.13, "resistivity_times_mean_free_path_along_best_axis_1e-16_ohm_m2": 11.8, "resistivity_times_mean_free_path_along_worst_axis_1e-16_ohm_m2": 18.6}, "ground_state": {"method": "r²SCAN", "program": "dft", "energy_above_hull_meV_per_atom": 0, "magnetic_order": "none"}, "notes_on_the_results": {"notes": ["The plasma frequency is 5.13 eV along c, 4.88 along a and 3.77 along b, with a root mean square of 4.63. On their own k-mesh, these sums have 0.45 states per eV and atom at the Fermi level.", "The resistivity times λ is 11.8 × 10⁻¹⁶ Ω m² along c, 13.1 along a and 18.6 along b, with a harmonic mean of 13.9."]}, "run_times": {"this_property": ["r²SCAN single point with band energies (8 atoms, 288 k-points, bands at 102 k-points): 17 s on 4 vCPUs (AMD EPYC).", "r²SCAN single point with band energies, 6 runs (8 atoms, 288 k-points): from 11 s (bands at 320 k-points) to 21 s (bands at 1,576 k-points) on 16 vCPUs (AMD EPYC), summing to 81 s.", "BoltzTraP2, band interpolation and Boltzmann transport, 4 runs (8 atoms, 5 bands): from 4 s (102 irreducible k-points) to 13 s (1,576 irreducible k-points) on 4 vCPUs (AMD EPYC), summing to 29 s.", "Together these used 25 vCPU-minutes."]}}